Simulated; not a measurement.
{"formula": "Ge2SiF8", "space_group": "C2/m", "property": "effective masses", "method": {"name": "r²SCAN+rVV10 without spin–orbit coupling or phonons, as the bare bands' conductivity masses, averaged over each edge's carriers at 300 K", "program": "The DFT code and BoltzTraP2 26.3.1", "known_error": "We have no test on bands as narrow as its holes', whose masses depend strongly on the functional, and whose real carriers often hop as small polarons, while in our tests the electrons' masses of 12 semiconductors were 8% off HSE06's."}, "notes": ["The layers lie in the ab plane.", "A carrier's mass is the harmonic mean over directions.", "The distance to the next band is the least at one k-point, among the states within 0.1 eV of the edge.", "Coordinates of k are in the reciprocal axes of the conventional cell.", "The remaining notes are on the crystal's structure and ground state.", "The gap of a halide in r²SCAN+rVV10 is typically 25 to 35% too narrow, by our tests."], "values": {"electron_mass_mₑ": 1.6, "electron_masses_by_direction_mₑ": {"at 8° from c": 0.64, "at 8° from the normal to the bc plane": 3.3, "along b": 23}, "electron_mass_within_layers_mₑ": 3.6, "electron_density_of_states_mass_mₑ": 5.0, "effective_density_of_conduction_states_at_300_K_per_cm3": 2.8e+20, "conduction_bottom_at": "zone-boundary point k = (0.5, 0.5, −0.5)", "distance_to_the_next_conduction_band_eV": 0.56, "hole_mass_mₑ": 3.4, "hole_masses_by_direction_mₑ": {"along b": 2.1, "at 5° from the normal to the ab plane": 2.7, "at 5° from a": 23}, "hole_mass_within_layers_mₑ": 3.8, "hole_density_of_states_mass_mₑ": 7.0, "effective_density_of_valence_states_at_300_K_per_cm3": 4.6e+20, "valence_top_at": "near k = (0.08, 0.56, −0.51)", "distance_to_the_next_valence_band_eV": 0.42}, "structure": {"cell": {"a": 9.066, "b": 6.766, "c": 4.989, "beta": 105.77}, "sites": [["Ge", "4i", 0.3525, 0, 0.7327], ["Si", "2a", 0, 0, 0], ["F", "4i", 0.1136, 0, 0.7821], ["F", "4i", 0.3989, 0, 0.1208], ["F", "8j", 0.112, 0.1762, 0.1988]], "relaxed_in": "r²SCAN+rVV10", "starting_structure": "a calculated one from the Alexandria database"}, "ground_state": {"method": "r²SCAN+rVV10", "program": "dft", "energy_above_hull_meV_per_atom": 30, "magnetic_order": "none"}, "run_times": {"this_property": ["r²SCAN+rVV10 single point with band energies, 5 runs (11 atoms, 64 k-points): from 7 s (bands at 262 k-points) to 14 s (bands at 320 k-points) on 16 vCPUs (AMD EPYC), summing to 47 s.", "r²SCAN+rVV10 single point with band energies (11 atoms, 64 k-points, bands at 2 k-points): 8 s on 4 vCPUs (AMD EPYC).", "BoltzTraP2, band interpolation and Boltzmann transport (11 atoms, 3 bands, 601 irreducible k-points): 9 s on 4 vCPUs (Intel Xeon).", "Together these used 14 vCPU-minutes."]}}